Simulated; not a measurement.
{"formula": "Cu5V2O10", "space_group": "P2_1/c", "property": "surface energy and band edges", "of": {"face": "(1 0 -2)", "termination": "Cu, with O at 0.29 Å beneath it as cut"}, "method": {"name": "r²SCAN on a slab", "program": "dft", "known_error": "Magnets with a gap are untested, and on ten faces of other crystals ionisation energies were on average 0.8 eV too low in r²SCAN and 0.4 eV off in HSE06, and up to 1.7 and 1.1 too low."}, "notes": ["The slab was started in the crystal's magnetic order, and no other was tried at the face.", "The band edges are the crystal's own, and leave out the face's states in the gap.", "The moments are sizes, for each element's outermost atoms, however deep those lie. Each is within a sphere whose radius is about 0.4 of its atom's shortest bond, so a change in that bond at the face changes the value by that alone.", "The slab's atoms weren't shaken in DFT, so any distortion that orders the orbitals at the face may have been missed. In our tests with a U on six faces whose ions have a choice of orbitals, shaking lowered two surface energies, by 12 and 23%.", "The slab is bare and stoichiometric. A learned potential (PET-OMat) chose its cut and starting positions, from which r²SCAN relaxed it, with its middle held. A reconstruction may have been missed.", "The remaining notes are on the crystal's structure and ground state.", "r²SCAN can choose the wrong magnetic order, or give one to a crystal that really has none."], "caution": "Some of these results are doubtful; see the notes after them.", "structure": {"cell": {"a": 8.376, "b": 6.183, "c": 16.195, "beta": 108.29}, "sites": [["Cu", "4e", 0.0245, 0.0704, 0.0875], ["Cu", "4e", 0.0609, 0.576, 0.1033], ["Cu", "4e", 0.159, 0.1333, 0.7812], ["Cu", "4e", 0.2696, 0.2339, 0.9806], ["Cu", "4e", 0.3688, 0.1991, 0.6727], ["V", "4e", 0.2164, 0.669, 0.8309], ["V", "4e", 0.4358, 0.6865, 0.6066], ["O", "4e", 0.0382, 0.1926, 0.9743], ["O", "4e", 0.0737, 0.6544, 0.7277], ["O", "4e", 0.1317, 0.1991, 0.6604], ["O", "4e", 0.1716, 0.0465, 0.3919], ["O", "4e", 0.1878, 0.5797, 0.3744], ["O", "4e", 0.2928, 0.6198, 0.1133], ["O", "4e", 0.3328, 0.0649, 0.0855], ["O", "4e", 0.3962, 0.1594, 0.7978], ["O", "4e", 0.4055, 0.6502, 0.8199], ["O", "4e", 0.4901, 0.2473, 0.4739]], "relaxed_in": "r²SCAN", "starting_structure": "a measured one from the Crystallography Open Database", "slab": {"atoms": 204, "thickness_A": 20.0, "surface_cell": {"a": 6.18, "b": 19.3, "gamma": 90.0}}}, "values": {"surface_energy_J_per_m2": 0.81, "ionisation_energy_eV": 6.13, "electron_affinity_eV": 5.37, "gap_at_face_eV": 0.29, "empty_surface_states_below_conduction_bottom_eV": 0.47, "tensile_surface_stress_averaged_over_directions_N_per_m": -0.5, "outer_atoms_move_out_from_slab_middle_A": {"Cu": -0.54}, "moment_within_spheres_of_topmost_atoms_μB": {"Cu": 0.57}, "their_moment_within_spheres_in_the_crystal_μB": {"Cu": 0.65}}, "ground_state": {"method": "r²SCAN", "program": "dft", "energy_above_hull_meV_per_atom": 14, "magnetic_order": "ferrimagnetic"}, "notes_on_the_results": {"notes": ["Those differ slightly, which adds to the error of any difference between the runs, and can by itself fail a check.", "HSE06 wasn't run on this slab, and so gives no band edges, but it gives the crystal a gap of 2.93 eV.", "The cut breaks 13.4 Cu–O (1.92 to 2.02 Å) bonds per nm², besides 3.4 Cu–O (2.59 Å) contacts, for the two new faces together.", "Another cut of this face gives 0.82 J/m².", "The remaining notes are on the crystal's structure and ground state.", "Without a U, the gap in r²SCAN of a compound with moments on an open d shell can be several times too narrow."]}, "run_times": {"this_property": ["The learned potential PET-OMat, first guess at the structure, which DFT may not use (68 atoms): 18 s on 4 vCPUs (Intel Xeon).", "The learned potential PET-OMat, screening and relaxations of candidate slabs, 6 runs: from 11 s (at most 96 atoms) to 17 min (at most 187 atoms, 6 faces) on 16 vCPUs (AMD EPYC), summing to 36 min.", "r²SCAN relaxation in a fixed cell, 6 runs (spin-polarised, cell with vacuum): from 1.8 min (68 atoms, 12 k-points, 7 steps) to 14 min (204 atoms, 8 k-points, 7 steps) on 16 vCPUs (AMD EPYC), summing to 45 min.", "r²SCAN relaxation in a fixed cell (204 atoms, 8 k-points, spin-polarised, cell with vacuum, 6 steps): 8.3 min on 32 vCPUs (AMD EPYC).", "r²SCAN single point, 12 runs (spin-polarised): from 29 s (68 atoms, 6 k-points, cell with vacuum) to 12 min (204 atoms, 10 k-points, cell with vacuum) on 16 vCPUs (AMD EPYC), summing to 56 min.", "r²SCAN single point with band energies, 6 runs (spin-polarised): from 20 s (68 atoms, 9 k-points, bands at 1 k-point) to 20 min (204 atoms, 10 k-points, bands at 10 k-points, cell with vacuum) on 16 vCPUs (AMD EPYC), summing to 57 min.", "HSE06 single point with band energies (68 atoms, 6 k-points, bands at 3 k-points, spin-polarised): 2.3 min on 32 vCPUs (AMD EPYC).", "HSE06 single point (68 atoms, 6 k-points, spin-polarised, cell with vacuum): 6.0 min on 16 vCPUs (AMD EPYC).", "r²SCAN relaxation in a fixed cell (136 atoms, 8 k-points, spin-polarised, cell with vacuum, 8 steps): 2.0 h on 32 vCPUs (AMD EPYC).", "Together these used 124 vCPU-hours.", "These runs were for 4 cuts of its faces together."]}}